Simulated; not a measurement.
{"formula": "MgZr6In", "space_group": "Pm-3", "property": "Bader charges", "method": {"name": "r²SCAN, with Bader's analysis of the density", "program": "our DFT code", "known_error": "In our tests on over 100 crystals, our DFT code's and VASP's mean charges of an element differed by 0.01 e in the median, and by about 0.3 e at most, in perchlorates, where our DFT code's match a calculation with all the electrons."}, "notes": ["A Bader charge is not an oxidation state: in a salt it's usually smaller, and in an alloy it also counts how the atoms share the space.", "Our own script averages the atoms' charges, and gives any maximum of the density on a bond between two like atoms of a non-metal or metalloid to those atoms.", "Electrons between the atoms, as in an electride, count as an atom's unless the density has a maximum there."], "caution": "The crystal's structure or ground state is in some doubt; see the notes after the results.", "values": {"mean_charges_e": {"Mg": 1.39, "Zr": 0.04, "In": -1.62}, "mean_basin_volumes_Å3": {"Mg": 6.8, "Zr": 24.1, "In": 29.6}}, "structure": {"cell": {"a": 5.653}, "sites": [["Mg", "1a", 0, 0, 0], ["Zr", "6f", 0.2502, 0, 0.5], ["In", "1b", 0.5, 0.5, 0.5]], "relaxed_in": "r²SCAN", "starting_structure": "a calculated one from the Alexandria database"}, "ground_state": {"method": "r²SCAN", "program": "our DFT code", "energy_above_hull_meV_per_atom": 60, "magnetic_order": "none"}, "notes_on_the_results": {"notes": ["The remaining notes are on the crystal's structure and ground state.", "Another structure of this formula, one from Alexandria in space group P4/mmm, lies 36 meV per atom below the crystal."]}, "run_times": {"this_property": ["Our DFT code, r²SCAN single point with Bader charges (8 atoms, 500 k-points): 23 s on 4 vCPUs (Intel Xeon)."]}}